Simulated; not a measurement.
{"material": "amorphous Hf₀.₇In₀.₃O₁.₈₅ on 4H-SiC", "family": "amorphous insulators on GaN and silicon carbide", "design": {"channel": "4H-SiC", "host": "Hf", "guest": "In", "share": 0.3, "nitrogen": 0}, "what": "one periodic stack of amorphous Hf₀.₇In₀.₃O₁.₈₅ and 4H-SiC(0001), with two interfaces", "formula": "Hf24In10C120H24O75Si120", "method": "Quenched from the melt with the learned potential PET-MAD, and partly relaxed in r²SCAN with the channel's inner planes held. The barriers use this stack's line-up, HSE06 edges for the channel, and dielectric-dependent PBE0 edges for the vibrating glass. The channel is two mirrored halves, whose backs are capped with hydrogen and face each other across a gap.", "check_against_measurements": {"summary": "Barriers for holes were compared with 18 photoemission values from three groups, mostly of simple oxides on GaN. A change of insulator within one group's values was 0.63 eV off, against 1.03 eV for predicting no change, but among the metal oxides alone it was hardly better than predicting no change. Barriers for electrons failed the same check (1.6 eV off, no better than no change), and oxynitrides, the interface's own dipole and the other properties are unchecked.", "properties": {"barrier for holes": {"bar": "missed, with an error in a change of 0.63 eV, where 0.5 was allowed and predicting no change gives 1.03", "least_change_taken_as_resolved": "0.65 eV"}}, "failed": {"barrier for electrons": "an error in a change of 1.63 eV, against a bar of 0.50 and 1.60 for predicting no change"}}, "known_limit": "Against 12 measured cases on GaN and SiC, ten of this method's conduction edges were within about 0.8 eV, as often high as low. MgO's was about 3 eV too low, and that of an oxide of Al and Ti 1.5 eV too high. So a change in the barrier for electrons between insulators was no better than predicting none.", "caveats": ["By our own rule, a cell is partly crystallised if its cations' strongest Bragg peak is over half a perfect crystal's. Glassy ones have 0.15 to 0.4 of it, and some lie between.", "The hybrid's gaps of these glasses can miss those of real films by about 2 eV either way. Silica's is 9.9 eV against a measured 8.9 (Afanas'ev and Stesmans, 2000), and MgO's barriers on GaN are 2.3 eV for holes and 0.1 for electrons, against a measured 1.2 and 2.8 (Supardan and colleagues, 2019)."], "against_photoemission": "This very pair wasn't compared. In the check's HfO₂ on 4H-SiC, the insulator's conduction edge over the channel's valence edge is 0.23 eV above one group's measured value, and the barrier for holes is 0.57 eV above one group's measured value. This design may miss by another amount.", "quench_ps": 13.8, "partly_crystallised": false, "strongest_bragg_peak_of_the_cations": 0.386, "barriers_ev": {"electrons": -0.352, "holes": 2.093}, "r2scan_gap_at_one_k_point_ev": 2.236, "largest_force_left_ev_angstrom": 0.068, "structure_from_learned_potential": {"lattice_angstrom": [[9.228, 5.328, 0.0], [-9.228, 5.328, 0.0], [0.0, 0.0, 43.853]], "sites_fractional": [["Si", 0.0025, 0.4999, 0.6244], ["Si", 0.1663, 0.8333, 0.6263], ["Si", 0.9952, 0.9981, 0.6253], ["Si", 0.1606, 0.3284, 0.6246], ["Si", 0.3313, 0.6641, 0.6257], ["Si", 0.3269, 0.1657, 0.6262], ["Si", 0.4977, 0.5, 0.6246], ["Si", 0.6623, 0.8341, 0.6242], ["Si", 0.4958, 0.0016, 0.6253], ["Si", 0.6692, 0.3358, 0.6257], ["Si", 0.8337, 0.663, 0.6262], ["Si", 0.8284, 0.1642, 0.6259], ["C", 0.1673, 0.6673, 0.611], ["C", 0.3302, 0.0014, 0.6112], ["C", 0.163, 0.1647, 0.6106], ["C", 0.3296, 0.4972, 0.6109], ["C", 0.4948, 0.8328, 0.6108], ["C", 0.4985, 0.3322, 0.612], ["C", 0.6664, 0.6668, 0.6116], ["C", 0.83, 0.9993, 0.6106], ["C", 0.664, 0.167, 0.6111], ["C", 0.8347, 0.4988, 0.6104], ["C", 0.9985, 0.8319, 0.6118], ["C", 0.9962, 0.3305, 0.6108], ["Si", 0.167, 0.6671, 0.5678], ["Si", 0.3327, 0.0004, 0.5679], ["Si", 0.1662, 0.1663, 0.5676], ["Si", 0.3326, 0.4995, 0.5676], ["Si", 0.4986, 0.8332, 0.5677], ["Si", 0.4996, 0.3328, 0.5681], ["Si", 0.667, 0.6668, 0.5679], ["Si", 0.8328, 0.0, 0.5676], ["Si", 0.6663, 0.1669, 0.5679], ["Si", 0.8336, 0.4997, 0.5676], ["Si", 0.9997, 0.833, 0.5682], ["Si", 0.999, 0.3325, 0.5676], ["C", 0.1667, 0.5, 0.5533], ["C", 0.3333, 0.8333, 0.5533], ["C", 0.1667, 1.0, 0.5533], ["C", 0.3333, 0.3333, 0.5533], ["C", 0.5, 0.6667, 0.5533], ["C", 0.5, 0.1667, 0.5533], ["C", 0.6667, 0.5, 0.5533], ["C", 0.8333, 0.8333, 0.5533], ["C", 0.6667, 1.0, 0.5533], ["C", 0.8333, 0.3333, 0.5533], ["C", 0.0, 0.6667, 0.5533], ["C", 0.0, 0.1667, 0.5533], ["Si", 0.1667, 0.5, 0.5101], ["Si", 0.3333, 0.8333, 0.5101], ["Si", 0.1667, 1.0, 0.5101], ["Si", 0.3333, 0.3333, 0.5101], ["Si", 0.5, 0.6667, 0.5101], ["Si", 0.5, 0.1667, 0.5101], ["Si", 0.6667, 0.5, 0.5101], ["Si", 0.8333, 0.8333, 0.5101], ["Si", 0.6667, 1.0, 0.5101], ["Si", 0.8333, 0.3333, 0.5101], ["Si", 0.0, 0.6667, 0.5101], ["Si", 0.0, 0.1667, 0.5101], ["C", 0.1667, 0.6667, 0.4957], ["C", 0.3333, 0.0, 0.4957], ["C", 0.1667, 0.1667, 0.4957], ["C", 0.3333, 0.5, 0.4957], ["C", 0.5, 0.8333, 0.4957], ["C", 0.5, 0.3333, 0.4957], ["C", 0.6667, 0.6667, 0.4957], ["C", 0.8333, 0.0, 0.4957], ["C", 0.6667, 0.1667, 0.4957], ["C", 0.8333, 0.5, 0.4957], ["C", 0.0, 0.8333, 0.4957], ["C", 0.0, 0.3333, 0.4957], ["Si", 0.1667, 0.6667, 0.4526], ["Si", 0.3333, 0.0, 0.4526], ["Si", 0.1667, 0.1667, 0.4526], ["Si", 0.3333, 0.5, 0.4526], ["Si", 0.5, 0.8333, 0.4526], ["Si", 0.5, 0.3333, 0.4526], ["Si", 0.6667, 0.6667, 0.4526], ["Si", 0.8333, 0.0, 0.4526], ["Si", 0.6667, 0.1667, 0.4526], ["Si", 0.8333, 0.5, 0.4526], ["Si", 0.0, 0.8333, 0.4526], ["Si", 0.0, 0.3333, 0.4526], ["C", 1.0, 0.5, 0.4384], ["C", 0.1667, 0.8333, 0.4384], ["C", 0.0, 0.0, 0.4384], ["C", 0.1667, 0.3333, 0.4384], ["C", 0.3333, 0.6667, 0.4384], ["C", 0.3333, 0.1667, 0.4384], ["C", 0.5, 0.5, 0.4384], ["C", 0.6667, 0.8333, 0.4384], ["C", 0.5, 1.0, 0.4384], ["C", 0.6667, 0.3333, 0.4384], ["C", 0.8333, 0.6667, 0.4384], ["C", 0.8333, 0.1667, 0.4384], ["Si", 1.0, 0.5, 0.3952], ["Si", 0.1667, 0.8333, 0.3952], ["Si", 0.0, 0.0, 0.3952], ["Si", 0.1667, 0.3333, 0.3952], ["Si", 0.3333, 0.6667, 0.3952], ["Si", 0.3333, 0.1667, 0.3952], ["Si", 0.5, 0.5, 0.3952], ["Si", 0.6667, 0.8333, 0.3952], ["Si", 0.5, 1.0, 0.3952], ["Si", 0.6667, 0.3333, 0.3952], ["Si", 0.8333, 0.6667, 0.3952], ["Si", 0.8333, 0.1667, 0.3952], ["C", 0.1667, 0.6667, 0.3809], ["C", 0.3333, 0.0, 0.3809], ["C", 0.1667, 0.1667, 0.3809], ["C", 0.3333, 0.5, 0.3809], ["C", 0.5, 0.8333, 0.3809], ["C", 0.5, 0.3333, 0.3809], ["C", 0.6667, 0.6667, 0.3809], ["C", 0.8333, 0.0, 0.3809], ["C", 0.6667, 0.1667, 0.3809], ["C", 0.8333, 0.5, 0.3809], ["C", 0.0, 0.8333, 0.3809], ["C", 0.0, 0.3333, 0.3809], ["H", 0.1667, 0.6667, 0.3565], ["H", 0.3333, 0.0, 0.3565], ["H", 0.1667, 0.1667, 0.3565], ["H", 0.3333, 0.5, 0.3565], ["H", 0.5, 0.8333, 0.3565], ["H", 0.5, 0.3333, 0.3565], ["H", 0.6667, 0.6667, 0.3565], ["H", 0.8333, 0.0, 0.3565], ["H", 0.6667, 0.1667, 0.3565], ["H", 0.8333, 0.5, 0.3565], ["H", 0.0, 0.8333, 0.3565], ["H", 0.0, 0.3333, 0.3565], ["Si", 0.0045, 0.5031, 0.9995], ["Si", 0.1716, 0.8352, 0.9998], ["Si", 0.0061, 0.0041, 0.9991], ["Si", 0.1695, 0.3356, 1.0], ["Si", 0.337, 0.6699, 0.9996], ["Si", 0.3373, 0.1712, 0.0006], ["Si", 0.5046, 0.5023, 0.9996], ["Si", 0.6732, 0.8346, 0.0006], ["Si", 0.5062, 0.0017, 0.0004], ["Si", 0.6694, 0.3355, 0.9995], ["Si", 0.8344, 0.6647, 0.0008], ["Si", 0.8361, 0.1689, 0.9985], ["C", 0.1709, 0.6695, 0.0143], ["C", 0.3377, 0.0027, 0.0138], ["C", 0.17, 0.1688, 0.0145], ["C", 0.3368, 0.5031, 0.0135], ["C", 0.5043, 0.8346, 0.0142], ["C", 0.5033, 0.3354, 0.0145], ["C", 0.6694, 0.6675, 0.0149], ["C", 0.839, 0.0032, 0.0135], ["C", 0.67, 0.1689, 0.0139], ["C", 0.8363, 0.4995, 0.0144], ["C", 0.0037, 0.8354, 0.0134], ["C", 0.0024, 0.3352, 0.0137], ["Si", 0.1673, 0.667, 0.0573], ["Si", 0.3341, 0.0005, 0.0573], ["Si", 0.1669, 0.1669, 0.0574], ["Si", 0.3339, 0.5007, 0.057], ["Si", 0.5006, 0.8334, 0.0574], ["Si", 0.5007, 0.3338, 0.0574], ["Si", 0.6668, 0.6666, 0.0576], ["Si", 0.8346, 0.0008, 0.057], ["Si", 0.6674, 0.1672, 0.0571], ["Si", 0.8337, 0.4995, 0.0573], ["Si", 0.0007, 0.8338, 0.057], ["Si", 0.0001, 0.3335, 0.0569], ["C", 0.1667, 0.5, 0.0716], ["C", 0.3333, 0.8333, 0.0716], ["C", 0.1667, 1.0, 0.0716], ["C", 0.3333, 0.3333, 0.0716], ["C", 0.5, 0.6667, 0.0716], ["C", 0.5, 0.1667, 0.0716], ["C", 0.6667, 0.5, 0.0716], ["C", 0.8333, 0.8333, 0.0716], ["C", 0.6667, 1.0, 0.0716], ["C", 0.8333, 0.3333, 0.0716], ["C", 0.0, 0.6667, 0.0716], ["C", 0.0, 0.1667, 0.0716], ["Si", 0.1667, 0.5, 0.1148], ["Si", 0.3333, 0.8333, 0.1148], ["Si", 0.1667, 1.0, 0.1148], ["Si", 0.3333, 0.3333, 0.1148], ["Si", 0.5, 0.6667, 0.1148], ["Si", 0.5, 0.1667, 0.1148], ["Si", 0.6667, 0.5, 0.1148], ["Si", 0.8333, 0.8333, 0.1148], ["Si", 0.6667, 1.0, 0.1148], ["Si", 0.8333, 0.3333, 0.1148], ["Si", 0.0, 0.6667, 0.1148], ["Si", 0.0, 0.1667, 0.1148], ["C", 0.1667, 0.6667, 0.1292], ["C", 0.3333, 0.0, 0.1292], ["C", 0.1667, 0.1667, 0.1292], ["C", 0.3333, 0.5, 0.1292], ["C", 0.5, 0.8333, 0.1292], ["C", 0.5, 0.3333, 0.1292], ["C", 0.6667, 0.6667, 0.1292], ["C", 0.8333, 0.0, 0.1292], ["C", 0.6667, 0.1667, 0.1292], ["C", 0.8333, 0.5, 0.1292], ["C", 0.0, 0.8333, 0.1292], ["C", 0.0, 0.3333, 0.1292], ["Si", 0.1667, 0.6667, 0.1723], ["Si", 0.3333, 0.0, 0.1723], ["Si", 0.1667, 0.1667, 0.1723], ["Si", 0.3333, 0.5, 0.1723], ["Si", 0.5, 0.8333, 0.1723], ["Si", 0.5, 0.3333, 0.1723], ["Si", 0.6667, 0.6667, 0.1723], ["Si", 0.8333, 0.0, 0.1723], ["Si", 0.6667, 0.1667, 0.1723], ["Si", 0.8333, 0.5, 0.1723], ["Si", 0.0, 0.8333, 0.1723], ["Si", 0.0, 0.3333, 0.1723], ["C", 1.0, 0.5, 0.1865], ["C", 0.1667, 0.8333, 0.1865], ["C", 0.0, 0.0, 0.1865], ["C", 0.1667, 0.3333, 0.1865], ["C", 0.3333, 0.6667, 0.1865], ["C", 0.3333, 0.1667, 0.1865], ["C", 0.5, 0.5, 0.1865], ["C", 0.6667, 0.8333, 0.1865], ["C", 0.5, 1.0, 0.1865], ["C", 0.6667, 0.3333, 0.1865], ["C", 0.8333, 0.6667, 0.1865], ["C", 0.8333, 0.1667, 0.1865], ["Si", 1.0, 0.5, 0.2297], ["Si", 0.1667, 0.8333, 0.2297], ["Si", 0.0, 0.0, 0.2297], ["Si", 0.1667, 0.3333, 0.2297], ["Si", 0.3333, 0.6667, 0.2297], ["Si", 0.3333, 0.1667, 0.2297], ["Si", 0.5, 0.5, 0.2297], ["Si", 0.6667, 0.8333, 0.2297], ["Si", 0.5, 1.0, 0.2297], ["Si", 0.6667, 0.3333, 0.2297], ["Si", 0.8333, 0.6667, 0.2297], ["Si", 0.8333, 0.1667, 0.2297], ["C", 0.1667, 0.6667, 0.244], ["C", 0.3333, 0.0, 0.244], ["C", 0.1667, 0.1667, 0.244], ["C", 0.3333, 0.5, 0.244], ["C", 0.5, 0.8333, 0.244], ["C", 0.5, 0.3333, 0.244], ["C", 0.6667, 0.6667, 0.244], ["C", 0.8333, 0.0, 0.244], ["C", 0.6667, 0.1667, 0.244], ["C", 0.8333, 0.5, 0.244], ["C", 0.0, 0.8333, 0.244], ["C", 0.0, 0.3333, 0.244], ["H", 0.1667, 0.6667, 0.2684], ["H", 0.3333, 0.0, 0.2684], ["H", 0.1667, 0.1667, 0.2684], ["H", 0.3333, 0.5, 0.2684], ["H", 0.5, 0.8333, 0.2684], ["H", 0.5, 0.3333, 0.2684], ["H", 0.6667, 0.6667, 0.2684], ["H", 0.8333, 0.0, 0.2684], ["H", 0.6667, 0.1667, 0.2684], ["H", 0.8333, 0.5, 0.2684], ["H", 0.0, 0.8333, 0.2684], ["H", 0.0, 0.3333, 0.2684], ["O", 0.6833, 0.3137, 0.788], ["In", 0.4674, 0.8983, 0.8687], ["O", 0.8113, 0.1532, 0.663], ["Hf", 0.1859, 0.4848, 0.6928], ["O", 0.348, 0.6085, 0.7259], ["Hf", 0.1035, 0.1369, 0.6963], ["O", 0.8643, 0.1839, 0.8519], ["O", 0.8284, 0.142, 0.7855], ["O", 0.6638, 0.3354, 0.9619], ["O", 0.1903, 0.5181, 0.9031], ["O", 0.7368, 0.8416, 0.8334], ["O", 0.9075, 0.6765, 0.7211], ["In", 0.7274, 0.5594, 0.7517], ["O", 0.3554, 0.8439, 0.9135], ["O", 0.3163, 0.1686, 0.6643], ["O", 0.153, 0.9494, 0.7909], ["In", 0.8369, 0.9931, 0.8707], ["In", 0.537, 0.6748, 0.6938], ["O", 0.2889, 0.9245, 0.8562], ["O", 0.2066, 0.8002, 0.7355], ["O", 0.3403, 0.683, 0.9614], ["O", 0.5542, 0.0302, 0.8295], ["O", 0.021, 0.0102, 0.961], ["O", 0.4479, 0.0086, 0.7702], ["O", 0.9089, 0.6721, 0.7805], ["O", 0.6921, 0.8649, 0.7167], ["O", 0.7009, 0.5208, 0.901], ["O", 0.5225, 0.1878, 0.9146], ["Hf", 0.5576, 0.3872, 0.8141], ["O", 0.0476, 0.7259, 0.9067], ["O", 0.4945, 0.5012, 0.6624], ["O", 0.8978, 0.9026, 0.773], ["O", 0.0152, 0.4465, 0.7183], ["O", 0.581, 0.5645, 0.7837], ["Hf", 0.7715, 0.9736, 0.7561], ["O", 0.8388, 0.6428, 0.6628], ["O", 0.6514, 0.9826, 0.9004], ["O", 0.5126, 0.4977, 0.9628], ["O", 0.673, 0.8314, 0.9633], ["O", 0.3705, 0.1847, 0.8223], ["Hf", 0.7424, 0.2065, 0.8195], ["In", 0.5352, 0.6936, 0.8138], ["O", 0.9949, 0.0085, 0.6621], ["O", 0.2455, 0.3429, 0.7152], ["O", 0.9083, 0.8761, 0.8944], ["O", 0.0176, 0.5023, 0.6623], ["In", 0.1638, 0.1459, 0.8073], ["O", 0.5745, 0.8378, 0.7749], ["Hf", 0.3439, 0.9813, 0.8103], ["In", 0.5028, 0.341, 0.6894], ["Hf", 0.1647, 0.1975, 0.9306], ["O", 0.5074, 0.9968, 0.9623], ["O", 0.8323, 0.1667, 0.9616], ["In", 0.9933, 0.3043, 0.7554], ["O", 0.7055, 0.1239, 0.7311], ["O", 0.9843, 0.7324, 0.8475], ["O", 0.3367, 0.1714, 0.9624], ["Hf", 0.8827, 0.7845, 0.8154], ["O", 0.0215, 0.1876, 0.9012], ["O", 0.8623, 0.3769, 0.9001], ["O", 0.4938, 0.0068, 0.663], ["O", 0.0223, 0.5205, 0.9625], ["Hf", 0.8279, 0.5225, 0.866], ["O", 0.4677, 0.4817, 0.8413], ["O", 0.1834, 0.8395, 0.9617], ["O", 0.1701, 0.3261, 0.9631], ["O", 0.6834, 0.3323, 0.8459], ["Hf", 0.3745, 0.7779, 0.7567], ["O", 0.1468, 0.3203, 0.6626], ["Hf", 0.8709, 0.5137, 0.6921], ["O", 0.3285, 0.6459, 0.6637], ["O", 0.4532, 0.8884, 0.714], ["Hf", 0.3553, 0.0196, 0.9348], ["Hf", 0.0474, 0.8349, 0.7506], ["O", 0.2008, 0.0349, 0.9112], ["Hf", 0.1578, 0.6483, 0.931], ["O", 0.8261, 0.651, 0.9642], ["Hf", 0.1697, 0.5574, 0.8175], ["Hf", 0.309, 0.9474, 0.6982], ["Hf", 0.5282, 0.815, 0.9335], ["Hf", 0.578, 0.2005, 0.7494], ["O", 0.3351, 0.5776, 0.7851], ["O", 0.2631, 0.7654, 0.7987], ["O", 0.0151, 0.4367, 0.7909], ["In", 0.7261, 0.2115, 0.9291], ["O", 0.4572, 0.3104, 0.7673], ["O", 0.1863, 0.408, 0.8473], ["O", 0.1763, 0.287, 0.7756], ["O", 0.7111, 0.3911, 0.7234], ["O", 0.7384, 0.5797, 0.8305], ["Hf", 0.0166, 0.3555, 0.8781], ["Hf", 0.3715, 0.44, 0.7556], ["O", 0.3548, 0.3515, 0.9081], ["O", 0.682, 0.3522, 0.6637], ["Hf", 0.1022, 0.8993, 0.8738], ["O", 0.647, 0.8407, 0.6613], ["O", 0.5059, 0.6726, 0.9041], ["In", 0.933, 0.8093, 0.9354], ["O", 0.1812, 0.8373, 0.6633], ["O", 0.4433, 0.1526, 0.7138], ["O", 0.5473, 0.518, 0.7218], ["O", 0.9575, 0.1245, 0.7266], ["Hf", 0.3681, 0.5111, 0.8765], ["O", 0.0335, 0.0033, 0.8417], ["Hf", 0.657, 0.0098, 0.6915], ["O", 0.0059, 0.5056, 0.8502], ["O", 0.3912, 0.6945, 0.8486], ["O", 0.1462, 0.9964, 0.7176], ["Hf", 0.5523, 0.3958, 0.9293]]}, "structure_after_r2scan": {"lattice_angstrom": [[9.228, 5.328, 0.0], [-9.228, 5.328, 0.0], [0.0, 0.0, 43.853]], "sites_fractional": [["Si", 0.0015, 0.4997, 0.6241], ["Si", 0.1659, 0.8327, 0.6259], ["Si", 0.9949, 0.9978, 0.625], ["Si", 0.1602, 0.328, 0.6244], ["Si", 0.3305, 0.6632, 0.6254], ["Si", 0.3265, 0.1647, 0.626], ["Si", 0.4974, 0.4997, 0.6245], ["Si", 0.662, 0.8337, 0.6242], ["Si", 0.4952, 0.0009, 0.625], ["Si", 0.6686, 0.335, 0.6254], ["Si", 0.833, 0.6628, 0.626], ["Si", 0.8276, 0.1633, 0.6257], ["C", 0.1666, 0.6668, 0.6108], ["C", 0.3299, 0.0007, 0.611], ["C", 0.1628, 0.1643, 0.6105], ["C", 0.3294, 0.4967, 0.6107], ["C", 0.4946, 0.8323, 0.6108], ["C", 0.498, 0.3318, 0.612], ["C", 0.6659, 0.6666, 0.6115], ["C", 0.8297, 0.9987, 0.6105], ["C", 0.6635, 0.1665, 0.611], ["C", 0.8339, 0.4985, 0.6103], ["C", 0.998, 0.8316, 0.6117], ["C", 0.9957, 0.3303, 0.6108], ["Si", 0.167, 0.667, 0.5677], ["Si", 0.3326, 0.0003, 0.5678], ["Si", 0.1661, 0.1662, 0.5676], ["Si", 0.3325, 0.4993, 0.5676], ["Si", 0.4985, 0.833, 0.5676], ["Si", 0.4995, 0.3326, 0.5681], ["Si", 0.667, 0.6669, 0.5679], ["Si", 0.8327, 0.9998, 0.5676], ["Si", 0.6662, 0.1668, 0.5678], ["Si", 0.8335, 0.4995, 0.5675], ["Si", 0.9996, 0.8328, 0.5681], ["Si", 0.9988, 0.3323, 0.5676], ["C", 0.1667, 0.5, 0.5533], ["C", 0.3333, 0.8333, 0.5533], ["C", 0.1667, 1.0, 0.5533], ["C", 0.3333, 0.3333, 0.5533], ["C", 0.5, 0.6667, 0.5533], ["C", 0.5, 0.1667, 0.5533], ["C", 0.6667, 0.5, 0.5533], ["C", 0.8333, 0.8333, 0.5533], ["C", 0.6667, 1.0, 0.5533], ["C", 0.8333, 0.3333, 0.5533], ["C", 0.0, 0.6667, 0.5533], ["C", 0.0, 0.1667, 0.5533], ["Si", 0.1667, 0.5, 0.5101], ["Si", 0.3333, 0.8333, 0.5101], ["Si", 0.1667, 1.0, 0.5101], ["Si", 0.3333, 0.3333, 0.5101], ["Si", 0.5, 0.6667, 0.5101], ["Si", 0.5, 0.1667, 0.5101], ["Si", 0.6667, 0.5, 0.5101], ["Si", 0.8333, 0.8333, 0.5101], ["Si", 0.6667, 1.0, 0.5101], ["Si", 0.8333, 0.3333, 0.5101], ["Si", 0.0, 0.6667, 0.5101], ["Si", 0.0, 0.1667, 0.5101], ["C", 0.1667, 0.6667, 0.4957], ["C", 0.3333, 0.0, 0.4957], ["C", 0.1667, 0.1667, 0.4957], ["C", 0.3333, 0.5, 0.4957], ["C", 0.5, 0.8333, 0.4957], ["C", 0.5, 0.3333, 0.4957], ["C", 0.6667, 0.6667, 0.4957], ["C", 0.8333, 0.0, 0.4957], ["C", 0.6667, 0.1667, 0.4957], ["C", 0.8333, 0.5, 0.4957], ["C", 0.0, 0.8333, 0.4957], ["C", 0.0, 0.3333, 0.4957], ["Si", 0.1667, 0.6667, 0.4526], ["Si", 0.3333, 0.0, 0.4526], ["Si", 0.1667, 0.1667, 0.4526], ["Si", 0.3333, 0.5, 0.4526], ["Si", 0.5, 0.8333, 0.4526], ["Si", 0.5, 0.3333, 0.4526], ["Si", 0.6667, 0.6667, 0.4526], ["Si", 0.8333, 0.0, 0.4526], ["Si", 0.6667, 0.1667, 0.4526], ["Si", 0.8333, 0.5, 0.4526], ["Si", 0.0, 0.8333, 0.4526], ["Si", 0.0, 0.3333, 0.4526], ["C", 1.0, 0.5, 0.4384], ["C", 0.1667, 0.8333, 0.4384], ["C", 0.0, 0.0, 0.4384], ["C", 0.1667, 0.3333, 0.4384], ["C", 0.3333, 0.6667, 0.4384], ["C", 0.3333, 0.1667, 0.4384], ["C", 0.5, 0.5, 0.4384], ["C", 0.6667, 0.8333, 0.4384], ["C", 0.5, 1.0, 0.4384], ["C", 0.6667, 0.3333, 0.4384], ["C", 0.8333, 0.6667, 0.4384], ["C", 0.8333, 0.1667, 0.4384], ["Si", 1.0, 0.5, 0.3952], ["Si", 0.1667, 0.8333, 0.3952], ["Si", 0.0, 0.0, 0.3952], ["Si", 0.1667, 0.3333, 0.3952], ["Si", 0.3333, 0.6667, 0.3952], ["Si", 0.3333, 0.1667, 0.3952], ["Si", 0.5, 0.5, 0.3952], ["Si", 0.6667, 0.8333, 0.3952], ["Si", 0.5, 1.0, 0.3952], ["Si", 0.6667, 0.3333, 0.3952], ["Si", 0.8333, 0.6667, 0.3952], ["Si", 0.8333, 0.1667, 0.3952], ["C", 0.1667, 0.6667, 0.3809], ["C", 0.3333, 0.0, 0.3809], ["C", 0.1667, 0.1667, 0.3809], ["C", 0.3333, 0.5, 0.3809], ["C", 0.5, 0.8333, 0.3809], ["C", 0.5, 0.3333, 0.3809], ["C", 0.6667, 0.6667, 0.3809], ["C", 0.8333, 0.0, 0.3809], ["C", 0.6667, 0.1667, 0.3809], ["C", 0.8333, 0.5, 0.3809], ["C", 0.0, 0.8333, 0.3809], ["C", 0.0, 0.3333, 0.3809], ["H", 0.1667, 0.6667, 0.3565], ["H", 0.3333, 0.0, 0.3565], ["H", 0.1667, 0.1667, 0.3565], ["H", 0.3333, 0.5, 0.3565], ["H", 0.5, 0.8333, 0.3565], ["H", 0.5, 0.3333, 0.3565], ["H", 0.6667, 0.6667, 0.3565], ["H", 0.8333, 0.0, 0.3565], ["H", 0.6667, 0.1667, 0.3565], ["H", 0.8333, 0.5, 0.3565], ["H", 0.0, 0.8333, 0.3565], ["H", 0.0, 0.3333, 0.3565], ["Si", 0.0028, 0.5015, 0.9995], ["Si", 0.1689, 0.8333, 0.9999], ["Si", 0.0043, 0.0029, 0.9994], ["Si", 0.1679, 0.334, 0.9998], ["Si", 0.3352, 0.6682, 0.9996], ["Si", 0.3358, 0.1701, 0.0005], ["Si", 0.5028, 0.5009, 0.9995], ["Si", 0.6712, 0.8331, 0.0005], ["Si", 0.5047, 0.0003, 0.0004], ["Si", 0.6679, 0.3345, 0.9996], ["Si", 0.8322, 0.6633, 0.0005], ["Si", 0.8344, 0.1676, 0.9984], ["C", 0.1693, 0.6682, 0.0142], ["C", 0.336, 0.0013, 0.0135], ["C", 0.1689, 0.1679, 0.0144], ["C", 0.3352, 0.5017, 0.0133], ["C", 0.5027, 0.8334, 0.0141], ["C", 0.5019, 0.3344, 0.0144], ["C", 0.6678, 0.6664, 0.0148], ["C", 0.8371, 0.002, 0.0134], ["C", 0.6685, 0.1678, 0.0138], ["C", 0.8351, 0.4986, 0.0142], ["C", 0.0017, 0.834, 0.0134], ["C", 0.0011, 0.3339, 0.0135], ["Si", 0.1671, 0.6668, 0.0573], ["Si", 0.3338, 0.0002, 0.0572], ["Si", 0.1668, 0.1667, 0.0574], ["Si", 0.3336, 0.5004, 0.0569], ["Si", 0.5003, 0.833, 0.0573], ["Si", 0.5004, 0.3335, 0.0574], ["Si", 0.6665, 0.6663, 0.0575], ["Si", 0.8343, 0.0006, 0.0569], ["Si", 0.6671, 0.167, 0.0571], ["Si", 0.8335, 0.4992, 0.0572], ["Si", 0.0002, 0.8335, 0.057], ["Si", 0.9998, 0.3332, 0.0569], ["C", 0.1667, 0.5, 0.0716], ["C", 0.3333, 0.8333, 0.0716], ["C", 0.1667, 1.0, 0.0716], ["C", 0.3333, 0.3333, 0.0716], ["C", 0.5, 0.6667, 0.0716], ["C", 0.5, 0.1667, 0.0716], ["C", 0.6667, 0.5, 0.0716], ["C", 0.8333, 0.8333, 0.0716], ["C", 0.6667, 1.0, 0.0716], ["C", 0.8333, 0.3333, 0.0716], ["C", 0.0, 0.6667, 0.0716], ["C", 0.0, 0.1667, 0.0716], ["Si", 0.1667, 0.5, 0.1148], ["Si", 0.3333, 0.8333, 0.1148], ["Si", 0.1667, 1.0, 0.1148], ["Si", 0.3333, 0.3333, 0.1148], ["Si", 0.5, 0.6667, 0.1148], ["Si", 0.5, 0.1667, 0.1148], ["Si", 0.6667, 0.5, 0.1148], ["Si", 0.8333, 0.8333, 0.1148], ["Si", 0.6667, 1.0, 0.1148], ["Si", 0.8333, 0.3333, 0.1148], ["Si", 0.0, 0.6667, 0.1148], ["Si", 0.0, 0.1667, 0.1148], ["C", 0.1667, 0.6667, 0.1292], ["C", 0.3333, 0.0, 0.1292], ["C", 0.1667, 0.1667, 0.1292], ["C", 0.3333, 0.5, 0.1292], ["C", 0.5, 0.8333, 0.1292], ["C", 0.5, 0.3333, 0.1292], ["C", 0.6667, 0.6667, 0.1292], ["C", 0.8333, 0.0, 0.1292], ["C", 0.6667, 0.1667, 0.1292], ["C", 0.8333, 0.5, 0.1292], ["C", 0.0, 0.8333, 0.1292], ["C", 0.0, 0.3333, 0.1292], ["Si", 0.1667, 0.6667, 0.1723], ["Si", 0.3333, 0.0, 0.1723], ["Si", 0.1667, 0.1667, 0.1723], ["Si", 0.3333, 0.5, 0.1723], ["Si", 0.5, 0.8333, 0.1723], ["Si", 0.5, 0.3333, 0.1723], ["Si", 0.6667, 0.6667, 0.1723], ["Si", 0.8333, 0.0, 0.1723], ["Si", 0.6667, 0.1667, 0.1723], ["Si", 0.8333, 0.5, 0.1723], ["Si", 0.0, 0.8333, 0.1723], ["Si", 0.0, 0.3333, 0.1723], ["C", 1.0, 0.5, 0.1865], ["C", 0.1667, 0.8333, 0.1865], ["C", 0.0, 0.0, 0.1865], ["C", 0.1667, 0.3333, 0.1865], ["C", 0.3333, 0.6667, 0.1865], ["C", 0.3333, 0.1667, 0.1865], ["C", 0.5, 0.5, 0.1865], ["C", 0.6667, 0.8333, 0.1865], ["C", 0.5, 1.0, 0.1865], ["C", 0.6667, 0.3333, 0.1865], ["C", 0.8333, 0.6667, 0.1865], ["C", 0.8333, 0.1667, 0.1865], ["Si", 1.0, 0.5, 0.2297], ["Si", 0.1667, 0.8333, 0.2297], ["Si", 0.0, 0.0, 0.2297], ["Si", 0.1667, 0.3333, 0.2297], ["Si", 0.3333, 0.6667, 0.2297], ["Si", 0.3333, 0.1667, 0.2297], ["Si", 0.5, 0.5, 0.2297], ["Si", 0.6667, 0.8333, 0.2297], ["Si", 0.5, 1.0, 0.2297], ["Si", 0.6667, 0.3333, 0.2297], ["Si", 0.8333, 0.6667, 0.2297], ["Si", 0.8333, 0.1667, 0.2297], ["C", 0.1667, 0.6667, 0.244], ["C", 0.3333, 0.0, 0.244], ["C", 0.1667, 0.1667, 0.244], ["C", 0.3333, 0.5, 0.244], ["C", 0.5, 0.8333, 0.244], ["C", 0.5, 0.3333, 0.244], ["C", 0.6667, 0.6667, 0.244], ["C", 0.8333, 0.0, 0.244], ["C", 0.6667, 0.1667, 0.244], ["C", 0.8333, 0.5, 0.244], ["C", 0.0, 0.8333, 0.244], ["C", 0.0, 0.3333, 0.244], ["H", 0.1667, 0.6667, 0.2684], ["H", 0.3333, 0.0, 0.2684], ["H", 0.1667, 0.1667, 0.2684], ["H", 0.3333, 0.5, 0.2684], ["H", 0.5, 0.8333, 0.2684], ["H", 0.5, 0.3333, 0.2684], ["H", 0.6667, 0.6667, 0.2684], ["H", 0.8333, 0.0, 0.2684], ["H", 0.6667, 0.1667, 0.2684], ["H", 0.8333, 0.5, 0.2684], ["H", 0.0, 0.8333, 0.2684], ["H", 0.0, 0.3333, 0.2684], ["O", 0.6776, 0.306, 0.7884], ["In", 0.4565, 0.8887, 0.8688], ["O", 0.81, 0.1511, 0.6628], ["Hf", 0.1818, 0.4834, 0.6923], ["O", 0.3433, 0.6074, 0.7255], ["Hf", 0.0997, 0.1349, 0.6961], ["O", 0.8563, 0.1729, 0.8517], ["O", 0.8229, 0.1391, 0.7858], ["O", 0.6601, 0.333, 0.9619], ["O", 0.183, 0.5111, 0.9022], ["O", 0.732, 0.8341, 0.8334], ["O", 0.9033, 0.6756, 0.7207], ["In", 0.7238, 0.5601, 0.7514], ["O", 0.3501, 0.8391, 0.9135], ["O", 0.3159, 0.1655, 0.6641], ["O", 0.1445, 0.9458, 0.7909], ["In", 0.8277, 0.9823, 0.8716], ["In", 0.532, 0.6726, 0.6936], ["O", 0.2798, 0.9168, 0.8556], ["O", 0.2027, 0.7988, 0.7349], ["O", 0.3368, 0.6807, 0.9612], ["O", 0.5445, 0.0189, 0.8292], ["O", 0.0203, 0.0098, 0.9612], ["O", 0.4416, 0.0062, 0.7699], ["O", 0.9067, 0.6675, 0.7802], ["O", 0.6864, 0.8619, 0.7169], ["O", 0.6909, 0.5115, 0.9004], ["O", 0.5177, 0.1831, 0.9146], ["Hf", 0.5525, 0.3816, 0.8141], ["O", 0.0443, 0.7186, 0.9066], ["O", 0.4947, 0.5008, 0.6622], ["O", 0.8856, 0.8908, 0.7722], ["O", 0.0091, 0.442, 0.7173], ["O", 0.5767, 0.5602, 0.7837], ["Hf", 0.7644, 0.9687, 0.7564], ["O", 0.8363, 0.6416, 0.6626], ["O", 0.6439, 0.9749, 0.9], ["O", 0.5081, 0.4951, 0.9626], ["O", 0.6696, 0.829, 0.9631], ["O", 0.3657, 0.1792, 0.8218], ["Hf", 0.7313, 0.196, 0.8203], ["In", 0.5298, 0.6895, 0.8138], ["O", 0.9942, 0.0076, 0.6619], ["O", 0.2401, 0.3411, 0.7151], ["O", 0.9022, 0.8676, 0.895], ["O", 0.0154, 0.5025, 0.662], ["In", 0.1593, 0.1454, 0.8087], ["O", 0.5677, 0.8353, 0.775], ["Hf", 0.3354, 0.9747, 0.8098], ["In", 0.5021, 0.3406, 0.689], ["Hf", 0.1594, 0.1928, 0.9308], ["O", 0.5045, 0.994, 0.9622], ["O", 0.8295, 0.1645, 0.9615], ["In", 0.9852, 0.2977, 0.7544], ["O", 0.7021, 0.1221, 0.7312], ["O", 0.9773, 0.7241, 0.848], ["O", 0.3354, 0.1702, 0.9621], ["Hf", 0.8783, 0.7771, 0.8153], ["O", 0.0173, 0.1817, 0.9009], ["O", 0.8577, 0.3716, 0.8995], ["O", 0.4927, 0.0065, 0.6628], ["O", 0.0189, 0.516, 0.9623], ["Hf", 0.8211, 0.5146, 0.8661], ["O", 0.4609, 0.4753, 0.8411], ["O", 0.1771, 0.8362, 0.9615], ["O", 0.1674, 0.3239, 0.9628], ["O", 0.6739, 0.3233, 0.8461], ["Hf", 0.3685, 0.7751, 0.756], ["O", 0.1465, 0.3194, 0.6623], ["Hf", 0.8673, 0.5115, 0.6916], ["O", 0.3264, 0.6441, 0.6634], ["O", 0.4497, 0.8878, 0.7138], ["Hf", 0.3516, 0.0157, 0.9352], ["Hf", 0.0437, 0.8326, 0.7501], ["O", 0.1941, 0.0273, 0.9116], ["Hf", 0.1547, 0.6415, 0.931], ["O", 0.8235, 0.65, 0.9639], ["Hf", 0.1642, 0.5522, 0.8168], ["Hf", 0.3064, 0.9482, 0.6976], ["Hf", 0.5258, 0.8118, 0.9335], ["Hf", 0.5745, 0.1985, 0.7494], ["O", 0.3311, 0.5722, 0.7849], ["O", 0.2553, 0.7602, 0.7979], ["O", 0.02, 0.4415, 0.7879], ["In", 0.7223, 0.2117, 0.9298], ["O", 0.4537, 0.3072, 0.7671], ["O", 0.1789, 0.3981, 0.8466], ["O", 0.1705, 0.2781, 0.7748], ["O", 0.707, 0.3899, 0.7234], ["O", 0.7338, 0.5719, 0.8302], ["Hf", 0.0096, 0.3467, 0.8772], ["Hf", 0.3652, 0.434, 0.7555], ["O", 0.3487, 0.345, 0.9077], ["O", 0.6809, 0.3508, 0.6635], ["Hf", 0.095, 0.8926, 0.8739], ["O", 0.6461, 0.8401, 0.6614], ["O", 0.4973, 0.6675, 0.9037], ["In", 0.9429, 0.8105, 0.9363], ["O", 0.1802, 0.8363, 0.663], ["O", 0.4418, 0.1524, 0.7134], ["O", 0.541, 0.5152, 0.7217], ["O", 0.9515, 0.1185, 0.7262], ["Hf", 0.3614, 0.504, 0.8765], ["O", 0.0278, 0.9959, 0.8419], ["Hf", 0.6549, 0.0085, 0.6911], ["O", 0.993, 0.4906, 0.8483], ["O", 0.3814, 0.6857, 0.8481], ["O", 0.1427, 0.9944, 0.7171], ["Hf", 0.5452, 0.3905, 0.9296]]}, "definitions": "The barrier for holes is the channel's valence edge less the insulator's, and that for electrons is the insulator's conduction edge less the channel's. By our own rule, the glass's valence edge passes over one filled level for every 20 anions, which in oxides usually puts it 0.2 to 0.7 eV under the highest, and with nitrogen can put it further. Its conduction edge passes over up to as many empty levels that are spread over fewer than ten atoms.", "run_times": ["r²SCAN and HSE06 on the channel's crystal (8 atoms): 8 s on 16 vCPUs (Intel Xeon).", "melt, quench and vibrations of the glass with PET-MAD, 6 runs (114 atoms): 968 to 2,428 s each on 4 vCPUs (AMD EPYC, Intel Xeon).", "r²SCAN relaxation of the glass in the DFT code, 6 runs (114 atoms): 215 to 693 s each on 16 vCPUs (AMD EPYC, Intel Xeon).", "levels of the glass in the DFT code, once with HSE06 and twice with dielectric-dependent PBE0, 6 runs (114 atoms): 600 to 2,078 s each on 16 vCPUs (AMD EPYC, Intel Xeon).", "melt and quench of the insulator on the channel with PET-MAD, 10 runs (277 atoms): 1,181 to 1,720 s each on 16 vCPUs (AMD EPYC).", "r²SCAN relaxation of the stack in the DFT code, 10 runs (373 atoms): 213 to 654 s each on 16 vCPUs (AMD EPYC, Intel Xeon)."]}